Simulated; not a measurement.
{"formula": "SrCuZn(PO4)2", "space_group": "P-1", "property": "altermagnetism and spin splitting", "method": {"name": "r²SCAN+U (U = 3 eV on Cu)", "program": "dft", "known_error": "Its classing of a given order agreed with a second analysis for all 137 antiferromagnets in our tests, so it is as sure as the calculated order and structure."}, "notes": ["These values belong to the calculated collinear order, which may well not be the real one, and another order would have others.", "The remaining notes are on the crystal's structure and ground state.", "In our tests on ten oxides and oxychlorides of divalent Cu, the gap in r²SCAN with a U missed measured ones by 0.4 eV on average, and was from 1.0 too narrow to 0.4 too wide.", "r²SCAN+U can choose the wrong magnetic order, or give one to a crystal that really has none."], "caution": "The crystal's structure or ground state is in some doubt; see the notes after the results.", "structure": {"cell": {"a": 5.551, "b": 6.693, "c": 9.133, "alpha": 109.18, "beta": 102.07, "gamma": 99.44}, "sites": [["Sr", "2i", 0.2452, 0.2005, 0.4408], ["Cu", "2i", 0.1364, 0.8498, 0.0458], ["Zn", "2i", 0.4978, 0.4037, 0.1407], ["P", "2i", 0.1041, 0.5758, 0.2606], ["P", "2i", 0.3411, 0.0244, 0.7983], ["O", "2i", 0.1206, 0.9319, 0.8562], ["O", "2i", 0.1261, 0.4076, 0.1], ["O", "2i", 0.1501, 0.8013, 0.2488], ["O", "2i", 0.1582, 0.4811, 0.71], ["O", "2i", 0.2429, 0.988, 0.6219], ["O", "2i", 0.3168, 0.5627, 0.3914], ["O", "2i", 0.4445, 0.0997, 0.1772], ["O", "2i", 0.463, 0.2696, 0.906]], "relaxed_in": "r²SCAN+U (U = 3 eV on Cu)", "starting_structure": "a calculated one from the Materials Project"}, "values": {"is_altermagnet": false, "largest_spin_moment_within_a_sphere_μB": 0.74}, "ground_state": {"method": "r²SCAN+U", "program": "dft", "energy_above_hull_meV_per_atom": 9, "magnetic_order": "antiferromagnetic", "kind_of_order_is_decided_in_this_method": false}, "notes_on_the_results": {"notes": ["In the calculated order, spins are opposed in all of the Cu–Cu pairs at 2.93 Å. The real crystal's pattern can be another.", "It isn't an altermagnet, since an inversion takes one spin's atoms to the other's, which makes the two spins' bands the same at every k-point. None of the orders that were searched is one.", "The remaining notes are on the crystal's structure and ground state.", "The magnetic order is undecided, since the lowest states are too close to rank with confidence.", "The gap depends on the order: in r²SCAN+U and on the same k-points, another state, with a net moment of 1.0 μB per formula unit, has a gap that is 0.07 eV narrower."]}}